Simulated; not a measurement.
{"formula": "Mg2InPN4", "space_group": "Pmn2_1", "property": "Seebeck coefficient against doping and temperature", "of": {"carriers": "electrons"}, "method": {"name": "Boltzmann equation at a constant relaxation time, on HSE06's bands with spin–orbit coupling, as our own script fitted them to its levels and r²SCAN's", "program": "The DFT code and BoltzTraP2 26.3.1"}, "notes": ["BoltzTraP2 interpolated the bands from 179 k-points that symmetry leaves distinct, and misses further points near the edges by about 1 meV.", "Each mass is that of one parabolic band with as many electrons and the same conductivity or Seebeck coefficient.", "The values without an axis are for grains of all orientations side by side.", "While one sign of carrier conducts, the coefficient depends on how the relaxation time changes with energy, and not on its length. The second set of values has scattering in proportion to the density of states, which in doped crystals missed measurements by more, nearly always falling short, and sometimes had the wrong sign.", "The highest power factor is sought among the dopings of 10¹⁷ to 10²¹ per cm³ that give the coefficient the carriers' own sign, and leave the Fermi level within 0.5 eV of the gap.", "Doping only moves the Fermi level in the static crystal's bands, which is crude at 10²¹ per cm³. Phonon drag and polarons are left out, and whether the crystal can be so doped or so heated isn't calculated.", "The remaining notes are on the crystal's structure and ground state.", "The gap in r²SCAN is typically 20 to 30% too narrow, by our tests."], "caution": "Some of these results are doubtful; see the notes after them.", "structure": {"cell": {"a": 6.433, "b": 5.662, "c": 5.23}, "sites": [["Mg", "4b", 0.2472, 0.169, 0], ["In", "2a", 0, 0.3522, 0.4981], ["P", "2a", 0, 0.676, 0.9925], ["N", "2a", 0, 0.3938, 0.0828], ["N", "2a", 0, 0.6898, 0.6775], ["N", "4b", 0.2078, 0.8188, 0.1046]], "relaxed_in": "r²SCAN", "starting_structure": "a calculated one from the Alexandria database"}, "values": {"net_doping_per_cm3": [1e+18, 1e+19, 1e+20, 1e+21], "seebeck_coefficient_microvolt_per_K": {"300 K": [-343, -160, -45, null], "600 K": [-434, -241, -87, null], "900 K": [-488, -293, -122, null]}, "seebeck_coefficient_with_scattering_by_density_of_states_microvolt_per_K": {"300 K": [-294, -120, -24, null], "600 K": [-383, -193, -51, null], "900 K": [-434, -241, -78, null]}, "seebeck_coefficient_by_axis_microvolt_per_K": {"a": {"300 K": [-344, -161, -46, null], "600 K": [-435, -242, -88, null], "900 K": [-490, -295, -125, null]}, "b": {"300 K": [-343, -159, -44, null], "600 K": [-433, -240, -86, null], "900 K": [-487, -292, -121, null]}, "c": {"300 K": [-342, -159, -44, null], "600 K": [-432, -240, -85, null], "900 K": [-486, -291, -120, null]}}, "conductivity_over_relaxation_time_1e18_per_ohm_m_s": {"300 K": [0.091, 0.89, 8.1, null], "600 K": [0.087, 0.86, 7.9, null], "900 K": [0.083, 0.83, 7.7, null]}, "conductivity_over_relaxation_time_by_axis_1e18_per_ohm_m_s": {"a": {"300 K": [0.12, 1.2, 11, null], "600 K": [0.12, 1.2, 11, null], "900 K": [0.11, 1.1, 10, null]}, "b": {"300 K": [0.075, 0.74, 6.5, null], "600 K": [0.071, 0.7, 6.4, null], "900 K": [0.068, 0.67, 6.2, null]}, "c": {"300 K": [0.077, 0.76, 6.7, null], "600 K": [0.074, 0.73, 6.6, null], "900 K": [0.07, 0.69, 6.4, null]}}, "fermi_level_above_the_conduction_band_bottom_eV": {"300 K": [-0.04, 0.04, 0.23, null], "600 K": [-0.13, 0.0, 0.22, null], "900 K": [-0.25, -0.06, 0.21, null]}, "conductivity_mass_in_electron_masses": {"300 K": [0.31, 0.31, 0.35, null], "600 K": [0.32, 0.33, 0.36, null], "900 K": [0.34, 0.34, 0.37, null]}, "seebeck_mass_in_electron_masses": {"300 K": [0.31, 0.31, 0.33, null], "600 K": [0.31, 0.32, 0.33, null], "900 K": [0.32, 0.32, 0.33, null]}, "highest_power_factor_over_relaxation_time_1e10_W_per_m_K2_s": {"300 K": 2.3, "600 K": 6.4, "900 K": 12}, "doping_at_that_power_factor_per_cm3": {"300 K": 2e+19, "600 K": 4e+19, "900 K": 8e+19}, "seebeck_coefficient_at_that_power_factor_microvolt_per_K": {"300 K": -131, "600 K": -134, "900 K": -134}, "gap_of_these_bands_eV": 3.22}, "ground_state": {"method": "r²SCAN", "program": "dft", "energy_above_hull_meV_per_atom": 8, "magnetic_order": "none"}, "notes_on_the_results": {"notes": ["The bands are r²SCAN's, corrected by a fit to HSE06's own levels at 40 k-points. Near the edges the fit misses a point that is left out of it by about 3 meV, on average.", "The bands have a gap of 3.22 eV, against a gap of 2.36 eV in r²SCAN with spin–orbit coupling.", "Within 0.3 eV of their bottom, the conduction bands have minima at Γ (one valley).", "A null Seebeck coefficient at one doping is where the Fermi level would lie over 0.5 eV beyond the gap, which wasn't calculated."], "on_the_method": {"known_error": "In our only tests with gaps over 1 eV in r²SCAN, on three oxides and TiCoSb, whose gaps reach 2.2 eV, it fell short of all 14 measured coefficients, typically by a third."}}, "run_times": {"this_property": ["r²SCAN+SOC single point with band energies, 5 runs (16 atoms, 48 k-points): from 16 s (bands at 5 k-points) to 48 s (bands at 121 k-points) on 16 vCPUs (AMD EPYC), summing to 2.4 min.", "Gaussian-process model of a hybrid's correction to the bands, 3 runs: 2 s each on 4 vCPUs, summing to 6 s.", "HSE06+SOC single point with band energies, 2 runs (16 atoms, 24 k-points, light settings): 2.5 min (bands at 12 k-points) and 4.2 min (bands at 18 k-points) on 16 vCPUs (AMD EPYC).", "BoltzTraP2, band interpolation and Boltzmann transport (16 atoms, 16 bands, 179 irreducible k-points): 7 s on 4 vCPUs (AMD EPYC).", "BoltzTraP2, band interpolation and search for valleys (16 atoms, 16 bands, 179 irreducible k-points): 4 s on 4 vCPUs (AMD EPYC).", "Together these used 2.4 vCPU-hours."]}}